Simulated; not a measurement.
{"formula": "La2YZnO", "space_group": "P4/mmm", "property": "orbital make-up of the electronic states", "method": {"name": "r²SCAN, with Löwdin's projections of the states", "program": "our DFT code", "known_error": "In our tests on 61 crystals, our DFT code and VASP agreed within 0.05 eV on a centre and 1 point on a share nine times in ten, but another choice of orbitals often changes a share by 10 to 60% of itself, and typically moves a centre by 0.1 eV, or by 0.3 for an early metal's d and 0.7 for a metal's p."}, "notes": ["Our DFT code projects the states on free atoms' orbitals, made orthogonal by Löwdin's method, and our own script averages over energy, so counts and shares are approximate.", "A shell's centre is the mean energy of the middle 80% of its filled states, over all its element's atoms, and its marks are the means around their 10% and 90% points. Its count includes its share of the bonds, so a formally empty shell has one too.", "What a shell has below the lowest energy that is counted, as in the 2s bands of N, O and F, is left out, so its count can be short.", "In our tests against measurement (in arXiv:1505.05245 and arXiv:2007.11150), r²SCAN put the d states of Zn and Cd 1.6 to 3.2 eV too high.", "Energies are from the Fermi level, and states are counted down to −12 eV, or −17 for Zn 3d. A shell may have gaps between its marks, so its centre is a mean and needn't be a level. Weight in a distant band can pull a mark far out, and the centre too.", "Densities of states are of both spins, and are converged to about 5%, except beside narrow peaks and in dips. Those at the Fermi level are averaged over about 0.1 eV, so beside a steep edge they take in its tail.", "The rest of the states lies in shells that aren't named, such as most elements' outer s, or in no orbital, as between the atoms. Most metals' empty p shells aren't projected on, so their neighbours' counts and shares take in part of that weight.", "The d shells of La and Y are wide enough to take in part of the neighbours' states, so their weight in the filled states and at the Fermi level can be too high.", "The f shell of La is empty in the free atom, so its count is mixed in from other states, and its weight in the filled states and at the Fermi level depends much on the projection."], "structure": {"cell": {"a": 5.06, "c": 4.676}, "sites": [["La", "2e", 0, 0.5, 0.5], ["Y", "1a", 0, 0, 0], ["Zn", "1c", 0.5, 0.5, 0], ["O", "1b", 0, 0, 0.5]], "relaxed_in": "r²SCAN", "starting_structure": "a calculated one from the Alexandria database"}, "values": {"filled_shells": {"La 5d": {"electrons_per_atom": 2.3, "centre_eV": -1.42, "lower_mark_eV": -5.4, "upper_mark_eV": -0.2}, "La 4f": {"electrons_per_atom": 0.1, "centre_eV": -2.15, "lower_mark_eV": -5.9, "upper_mark_eV": -0.1}, "Y 4d": {"electrons_per_atom": 1.9, "centre_eV": -1.56, "lower_mark_eV": -5.8, "upper_mark_eV": -0.2}, "Zn 3d": {"electrons_per_atom": 10.0, "centre_eV": -6.67, "lower_mark_eV": -6.7, "upper_mark_eV": -6.6}, "O 2p": {"electrons_per_atom": 4.7, "centre_eV": -5.76, "lower_mark_eV": -6.6, "upper_mark_eV": -4.9}}, "states_at_the_fermi_level_per_eV_per_atom": 0.71, "mean_states_per_eV_per_atom_in_ranges_from_the_fermi_level": {"−1.5 to 0 eV": 0.78, "−0.3 to 0 eV": 0.79, "0 to 0.3 eV": 0.61, "0 to 1.5 eV": 0.95}, "shares_at_the_fermi_level_percent": {"La 5d": 55, "Y 4d": 23, "La 4f": 6, "O 2p": 1, "the rest": 14}, "states_at_the_fermi_level_per_eV_per_atom_of_its_element": {"La 5d": 0.99, "La 4f": 0.11, "Y 4d": 0.83, "Zn 3d": 0.014, "O 2p": 0.035}}, "ground_state": {"method": "r²SCAN", "program": "our DFT code", "energy_above_hull_meV_per_atom": 106, "magnetic_order": "none"}, "notes_on_the_results": {"notes": ["Within 1.5 eV of the Fermi level the density of states, per eV and atom and averaged over about 0.1 eV, is highest (1.56) at the upper end of that range. Within 1.5 eV of the Fermi level it is lowest (0.50) at −1.40 eV."]}, "run_times": {"this_property": ["Our DFT code, r²SCAN single point with density of states (5 atoms, 392 k-points, 2,366-point k-mesh for the density of states): 34 s on 4 vCPUs (Intel Xeon)."]}}